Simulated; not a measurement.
{"formula": "NaCu2TeCl8", "space_group": "P-1", "property": "relaxed structure and formation energy", "method": {"name": "r²SCAN+U+rVV10 (U = 3 eV on Cu)", "program": "dft", "known_error": "On oxides, oxysalts and halides of mono- and divalent Cu in our tests, each left out of the fit of its elements' energies, it missed measured formation enthalpies by 0.02 eV per atom on average. Its competing phases and elements may have used any of our builds. Put on one zero, their energies agreed within 0.13 meV per atom in nine of ten, but about one magnetic run in fifty ended in another state."}, "notes": ["The values with spin–orbit coupling rest on a further run, with no atom moved and the spins started along c. All the others leave it out.", "The hull is built from a list of measured and predicted phases of these elements, in the same method. Most of those were relaxed by a learned potential and then loosely by DFT, which in a few left the potential's cell as it was.", "The energies of the metals with a U, and of O₂, F₂ and Cl₂, each have a shift that is fitted to measured formation enthalpies.", "A label such as Cl1 counts that element's sites, in the structure's order.", "The formation energy is relative to bcc Na, Cu's fitted energy, trigonal Te and Cl₂'s fitted energy.", "Our list of phases has no other structure of this formula, so none was compared.", "In our tests on five chlorides and bromides, the gap in r²SCAN with a U was up to 1.5 eV too narrow.", "r²SCAN+U+rVV10 can choose the wrong magnetic order, or give one to a crystal that really has none."], "caution": "Some of these results are doubtful; see the notes after them.", "values": {"formation_energy_eV_per_atom": -0.91, "energy_above_hull_meV_per_atom": 44, "band_gap_eV": 0.23, "gap_is_direct": false, "least_direct_gap_eV": 0.32, "density_g_per_cm3": 3.19, "volume_Å3_per_atom": 24.32, "magnetic_order": "ferromagnetic", "kind_of_order_is_decided_in_this_method": false, "net_moment_μB_per_formula_unit": 1.0, "formation_energy_with_spin_orbit_eV_per_atom": -0.906, "band_gap_with_spin_orbit_eV": 0.23, "dimensions_of_bonding": 3, "is_polar": false, "nearest_neighbours_Å": {"Cu–Cl": 2.23, "Te–Cl": 2.51, "Na–Cl": 2.72}, "neighbours": {"Na": "6 Cl (2 at 2.72, 2 at 2.81 and 2 at 2.86 Å) [NaCl₆ octahedron, angles 79 to 101°]", "Cu": "4 Cl at 2.23 to 2.44 Å [CuCl₄, with angles of 98 to 138°]", "Te": "6 Cl (2 at 2.51, 2 at 2.57 and 2 at 2.60 Å) [TeCl₆ octahedron]", "Cl1": "1 Cu at 2.44 Å, 1 Te at 2.60 Å and 1 Na at 2.86 Å", "Cl2": "1 Te at 2.51 Å and 1 Na at 2.72 Å", "Cl3": "1 Cu at 2.25 Å and 1 Te at 2.57 Å (Cu–Cl–Te 110°)", "Cl4": "2 Cu at 2.23 and 2.28 Å (82° apart) and 1 Na at 2.81 Å"}, "shortest_distances_of_other_pairs_Å": {"Cu–Cu": 2.95}, "lowest_mixture_of_other_formulas": [{"formula": "TeCl4", "space_group": "C2/c", "share_of_atoms": 0.417, "formation_energy_eV_per_atom": -0.713, "structure_is_from": "the Materials Project"}, {"formula": "CuCl2", "space_group": "C2/m", "share_of_atoms": 0.25, "formation_energy_eV_per_atom": -0.754, "structure_is_from": "the Materials Project"}, {"formula": "NaCl", "space_group": "Fm-3m", "share_of_atoms": 0.167, "formation_energy_eV_per_atom": -2.091, "structure_is_from": "the Materials Project"}, {"formula": "CuCl", "space_group": "F-43m", "share_of_atoms": 0.167, "formation_energy_eV_per_atom": -0.718, "structure_is_from": "the Materials Project"}], "energy_above_that_mixture_meV_per_atom": 44}, "structure": {"cell": {"a": 6.199, "b": 6.4, "c": 7.986, "alpha": 108.82, "beta": 89.42, "gamma": 102.82}, "sites": [["Na", "1a", 0, 0, 0], ["Cu", "2i", 0.5318, 0.3476, 0.8228], ["Te", "1b", 0, 0, 0.5], ["Cl", "2i", 0.102, 0.7352, 0.2028], ["Cl", "2i", 0.1155, 0.7735, 0.6737], ["Cl", "2i", 0.3937, 0.2532, 0.5418], ["Cl", "2i", 0.4342, 0.2692, 0.0688]], "relaxed_in": "r²SCAN+U+rVV10 (U = 3 eV on Cu)", "before_relaxation": {"source": "a calculated one from the Alexandria database", "space_group": "P-1", "cell": {"a": 6.723, "b": 6.747, "c": 7.988, "alpha": 105.4, "beta": 91.5, "gamma": 99.1}, "sites": [["Na", "1a", 0, 0, 0], ["Cu", "2i", 0.4614, 0.4141, 0.8118], ["Te", "1b", 0, 0, 0.5], ["Cl", "2i", 0.1138, 0.7661, 0.2243], ["Cl", "2i", 0.1193, 0.7821, 0.6843], ["Cl", "2i", 0.3625, 0.2378, 0.5433], ["Cl", "2i", 0.4106, 0.2663, 0.0348]]}}, "notes_on_the_results": {"notes": ["DFT reaches this structure both by itself and after a learned potential has taken the relaxation's first steps. No distortion of lower symmetry was looked for, except any that an order of spins or orbitals brings, so the crystal may be unstable against one.", "The crystal's relaxation moved far from the starting structure.", "Through its 6 Cl, Na shares edges with 2 Te, and corners with 6 Cu. Through its 4 Cl, Cu shares an edge with 1 Cu, and corners with 3 Na and 2 Te. Through its 6 Cl, Te shares edges with 2 Na, and corners with 4 Cu.", "The crystal's strongest bonds, judged by their lengths, formed layers before its relaxation, and now form a three-dimensional network. A bond that joins them, Cu–Cl, has shortened from 3.27 to 2.44 Å.", "The magnetic order is undecided, since the lowest states are too close to rank with confidence.", "The gap depends on the order: in r²SCAN+U+rVV10 and on the same k-points, another state, with opposed spins and no net moment, has a gap that is 0.11 eV wider.", "Occupations of the d shells' natural orbitals, out of 1 for each spin, with U = 3 eV on Cu: Cu, majority 1.00 × 3, 0.99 × 2 and minority 1.00 × 2, 0.99 × 2, 0.69.", "The electrons with a U may settle in several states, and this is the lowest that a search found in this cell.", "The band gap is indirect, from the zone-boundary point k = (0.5, 0, −0.5) to a point near k = (0.33, −0.48, 0.11). Both edges of the gap belong to the minority spin. The least direct gap within one spin lies at a point near k = (0.28, −0.53, 0.23). Here k is in the reciprocal axes of the conventional cell.", "Spin–orbit coupling changes the gap by at most a third, and on average narrows the direct gaps by under a third of the least one, so the bands are taken not to be inverted by it."]}, "run_times": {"relaxation_and_ground_state": ["The learned potential PET-MAD, first guess at the structure, which DFT may not use (12 atoms): 10 s on 4 vCPUs (Intel Xeon).", "r²SCAN+U+rVV10 single point, 38 runs: from 5 s (12 atoms, 36 k-points, spin-polarised) to 54 s (24 atoms, 48 k-points, spin-polarised, light settings) on 16 vCPUs, summing to 13 min.", "r²SCAN+U+rVV10 single point, 2 runs (12 atoms, 18 k-points, spin-polarised, light settings): 7 to 10 s each on 4 vCPUs (AMD EPYC).", "r²SCAN+U+rVV10 search for the lowest filling of the orbitals, 3 runs (12 atoms, 12 k-points, spin-polarised, light settings): 19 s to 1.9 min each on 4 vCPUs (Intel Xeon), summing to 2.8 min.", "r²SCAN+U+rVV10 relaxation, 3 runs (12 atoms, spin-polarised): from 6 s (40 k-points, 2 steps) to 34 s (36 k-points, 10 steps) on 16 vCPUs, summing to 70 s.", "r²SCAN+U+rVV10 single point with band energies, 4 runs (12 atoms, spin-polarised): from 14 s (48 k-points, bands at 21 k-points) to 58 s (144 k-points, bands at 261 k-points) on 16 vCPUs (Intel Xeon), summing to 2.4 min.", "r²SCAN+U+rVV10+SOC single point with band energies, 2 runs (12 atoms, 48 k-points): 16 s (bands at 21 k-points) and 35 s (with a search for the band edges over many further k-points) on 16 vCPUs.", "Together these used 5.0 vCPU-hours."]}}